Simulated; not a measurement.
{"formula": "NaAg5F6", "space_group": "C2/m", "property": "relaxed structure and formation energy", "method": {"name": "r²SCAN", "program": "dft", "known_error": "On oxides and halides in our tests, it missed measured formation enthalpies by 0.07 eV per atom and volumes by 1% on average. Its competing phases and elements may have used any of our builds. Put on one zero, their energies agreed within 0.13 meV per atom in nine of ten, but about one magnetic run in fifty ended in another state."}, "notes": ["The hull is built from a list of measured and predicted phases of these elements, in the same method. Most of those were relaxed by a learned potential and then loosely by DFT, which in a few left the potential's cell as it was.", "In our tests the cohesive energies of 22 transition metals missed by 0.4 eV per atom on average, and a compound carries its elements' errors in proportion.", "A label such as Ag1 counts that element's sites, in the structure's order.", "The formation energy is relative to bcc Na, fcc Ag and F₂ molecules.", "Our list of phases has no other structure of this formula, so none was compared.", "r²SCAN puts Cu's and Ag's filled d levels too high, so such a compound's gap is typically 1 to 2 eV too narrow, and can close."], "caution": "Some of these results are doubtful; see the notes after them.", "structure": {"cell": {"a": 6.304, "b": 9.819, "c": 5.703, "beta": 106.36}, "sites": [["Na", "2a", 0, 0, 0], ["Ag", "2d", 0, 0.5, 0.5], ["Ag", "4g", 0, 0.3497, 0], ["Ag", "4h", 0, 0.1895, 0.5], ["F", "4i", 0.2167, 0, 0.7299], ["F", "8j", 0.2283, 0.1583, 0.2234]], "relaxed_in": "r²SCAN", "before_relaxation": {"source": "a calculated one from the Alexandria database", "space_group": "C2/m", "cell": {"a": 6.168, "b": 10.565, "c": 6.052, "beta": 111.01}, "sites": [["Na", "2a", 0, 0, 0], ["Ag", "2d", 0, 0.5, 0.5], ["Ag", "4g", 0, 0.3333, 0], ["Ag", "4h", 0, 0.1723, 0.5], ["F", "4i", 0.2351, 0, 0.7673], ["F", "8j", 0.2348, 0.1563, 0.2423]]}}, "values": {"formation_energy_eV_per_atom": -1.444, "energy_above_hull_meV_per_atom": 14, "cohesive_energy_eV_per_atom": 3.17, "band_gap_eV": 0.36, "gap_is_direct": true, "least_direct_gap_eV": 0.36, "density_g_per_cm3": 6.63, "volume_Å3_per_atom": 14.11, "magnetic_order": "none", "dimensions_of_bonding": 3, "is_polar": false, "nearest_neighbours_Å": {"Na–F": 2.25, "Ag–F": 2.41}, "neighbours": {"Na": "6 F (4 at 2.25 and 2 at 2.33 Å) [NaF₆ octahedron]", "Ag1": "6 F (2 at 2.50 and 4 at 2.51 Å) and 2 Ag at 3.05 Å [AgF₆ octahedron, angles 76 to 104°]", "Ag2": "6 F (2 at 2.41 and 4 at 2.49 Å) and 1 Ag at 2.95 Å [AgF₆ octahedron, angles 81 to 107°]", "Ag3": "6 F (2 at 2.44, 2 at 2.46 and 2 at 2.48 Å) and 1 Ag at 3.05 Å [AgF₆ octahedron, angles 82 to 106°]", "F1": "1 Na at 2.33 Å and 5 Ag (2 at 2.46, 2 at 2.49 and 1 at 2.50 Å)", "F2": "1 Na at 2.25 Å and 5 Ag at 2.41 to 2.51 Å"}, "shortest_distances_of_other_pairs_Å": {"Na–Ag": 3.4}, "lowest_mixture_of_other_formulas": [{"formula": "AgF", "space_group": "P6_3/mmc", "share_of_atoms": 0.667, "formation_energy_eV_per_atom": -1.159, "structure_is_from": "our own calculations"}, {"formula": "NaAgF2", "space_group": "P6_3/mmc", "share_of_atoms": 0.333, "formation_energy_eV_per_atom": -2.056, "structure_is_by_analogy": true}], "energy_above_that_mixture_meV_per_atom": 14}, "notes_on_the_results": {"notes": ["DFT reaches this structure both by itself and after a learned potential has taken the relaxation's first steps. No distortion of lower symmetry was looked for, except any that an order of spins or orbitals brings, so the crystal may be unstable against one.", "With a gap as narrow as this crystal's, r²SCAN can put the wrong valley lowest, as it does in Ge.", "Through its 6 F, Na shares edges with 12 Ag, and corners with 6 Ag. Through their 6 F, Ag1 and Ag3 each share edges with 2 Na and 10 Ag, and corners with 2 Na and 4 Ag (Ag–F–Ag 167 to 170°). Through its 6 F, Ag2 shares edges with 3 Na and 9 Ag, and corners with 6 Ag (Ag–F–Ag 167 to 170°).", "The AgF in the mixture lies 20 meV per atom below a measured form, which is in space group Fm-3m (COD 9008598).", "No lower state came from starting with parallel or opposed spins.", "The band gap is direct, at Γ. The valence bands are as high at a point near k = (0.69, 0, −0.31), to within 0.01 eV. Here k is in the reciprocal axes of the conventional cell."]}, "run_times": {"relaxation_and_ground_state": ["The learned potential PET-MAD, first guess at the structure, which DFT may not use (12 atoms): 12 s on 4 vCPUs (AMD EPYC).", "r²SCAN single point, 8 runs (12 atoms): from 10 s (80 k-points, light settings) to 22 s (80 k-points, spin-polarised, light settings) on 4 vCPUs (Intel Xeon), summing to 2.2 min.", "r²SCAN relaxation (12 atoms, 5×5×5 k-mesh, 6 steps): 16 s on 16 vCPUs (Intel Xeon).", "r²SCAN relaxation, 2 runs (12 atoms, 60 k-points): 10 s (2 steps) and 30 s (8 steps) on 4 vCPUs (Intel Xeon).", "r²SCAN single point with band energies (12 atoms, 150 k-points, bands at 209 k-points): 11 s on 16 vCPUs (Intel Xeon).", "r²SCAN single point with band energies (12 atoms, 150 k-points, bands at 22 k-points): 14 s on 4 vCPUs (Intel Xeon).", "Together these used 20 vCPU-minutes."]}}